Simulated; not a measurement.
{"material": "amorphous SiO₂/largely crystalline HfO₂ with an oxide layer of 75% Sc and 25% La", "family": "dipole layers between amorphous silica and largely crystalline hafnia", "design": {"dopant": "La", "codopant": "Sc", "share": 75}, "added_cations_1e14_per_cm2": {"La": 1.81, "Sc": 5.44}, "method": "Learned potentials made this structure. NEP89 quenched the two films, and PET-MAD relaxed them, and then, with every mass set to 25 u, melted the middle of the stack at 5000 K, held it at 3200 K for 4.5 ps, cooled it to 1400 K in 9 ps and then to 100 K, and relaxed it. r²SCAN at 500 eV (PAW, Γ point, dipole correction) then relaxed it for up to 12 steps, towards 0.12 eV/Å. Atoms tagged 0 stayed where the potentials put them, and those tagged 2 moved as one body. The undoped stacks' and crystalline oxides' values were calculated beforehand in the DFT code, with the same PAW files. A threshold shift is the vacuum step of a blank, which is the same stack with a layer of HfO₂, less this stack's.", "check_against_measurements": "This method missed its check: for six elements, differences between mean shifts were 0.32 V off, where 0.25 was allowed and predicting no change gives 0.44. That supports a large change's direction, and not its size. The other quantities are unchecked. Measured with Sc alone, in other stacks: −0.05 V for a whole film of its oxide, with fixed charge taken out (Adachi et al., ECS Transactions 11(4), 157, 2007).", "limits": "There is no silicon channel, gate metal or fixed charge, and the layer was put at the interface by hand. The potentials have no explicit long-range electrostatics. PET-MAD's energies favour large dipoles more than r²SCAN's do, so it probably exaggerates differences between layers. The slab's free faces can set its gap. The melt's height is fixed by an assumed volume for each oxide, which the added thickness mostly repeats.", "note": "This is one small glass. Its step scatters from glass to glass by 0.6 to 1.2 V, depending on the layer, so only the mean of many is a prediction. A state's shares are as the DFT code divides it among the atoms, and another division would give other shares.", "zero_of_the_shifts": "The blank only adds HfO₂ to HfO₂, which should shift nothing, yet its vacuum step lies 0.26 ± 0.05 V from that of the stack with no layer, for an unknown cause. So the zero of these shifts is unsure by about that much, and those from the blank were mostly more negative than the measured ones.", "threshold_shift_of_all_cells_V": {"mean": -0.344, "standard_error": 0.061, "cells": 128, "mean_from_the_stack_with_no_layer": -0.079}, "r2SCAN": {"vacuum_step_hafnia_less_silica_eV": -1.776, "slab_gap_eV": 4.012, "highest_filled_state_shares": {"Si": 0.02, "O": 0.94, "Hf": 0.02, "Sc": 0.02, "La": 0.0}, "lowest_empty_state_shares": {"Si": 0.01, "O": 0.29, "Hf": 0.14, "Sc": 0.53, "La": 0.03}, "threshold_shift_V": -0.529, "largest_force_left_eV_per_angstrom": 0.08, "dopants": {"La": {"effective_coordination_number": 5.49, "oxygen_bond_angstrom": 2.456, "share_of_its_oxygens_on_Si": 0.5, "share_of_its_oxygens_on_Hf": 0.4}, "Sc": {"effective_coordination_number": 5.08, "oxygen_bond_angstrom": 2.099, "share_of_its_oxygens_on_Si": 0.54, "share_of_its_oxygens_on_Hf": 0.54}}, "Si_O_Si_bridges": 39, "oxygens_on_one_Si": 18, "O_O_bonds": 0}, "structure_from_the_learned_potentials": {"cell_angstrom": [10.5, 10.5, 29.0], "elements": "Si O Si Si Si O O Si O O Si O O O O O Si O Si O O O O Si O Si Si O O O O Si O O O Si Si Si O O O Si Si Si Si O Si O O O O O O Si O O Si O O O O O O O O O Si O O Si O O Hf Hf O O O O Hf O Hf O O O O O O O Hf O O O O Hf Hf O O O Hf Hf O O Hf Hf O O O Hf O O O O O O O Hf Hf O Hf O O O O O O O O Hf O Hf O Hf Hf O O Hf O Hf O Hf O Hf Hf O O Sc Sc O O La O Sc O La O O O O Sc O O Sc Sc O", "tags": "00010100000110000111010101100011010000111011011010101100001101001110101121222121112211121121222212212221221122112221221111221112121121122122111111111111111111111111", "positions_angstrom": [[4.517, 4.554, 6.275], [3.075, 4.313, 6.968], [4.161, 9.939, 6.292], [6.664, 8.802, 12.485], [8.043, 7.101, 6.358], [3.821, 0.763, 10.439], [4.951, 3.144, 5.618], [3.866, 0.668, 8.773], [1.1, 3.578, 8.635], [8.564, 9.489, 8.723], [5.426, 1.963, 6.635], [10.28, 2.42, 12.692], [7.697, 2.132, 12.708], [9.339, 2.092, 8.363], [1.422, 2.11, 6.528], [8.844, 5.83, 5.761], [1.598, 0.598, 7.108], [8.975, 0.881, 10.745], [2.658, 1.129, 11.598], [7.284, 9.449, 11.089], [9.036, 8.365, 6.419], [4.527, 5.575, 11.865], [6.899, 2.22, 7.201], [0.115, 7.668, 14.872], [2.257, 0.732, 8.586], [6.027, 5.886, 11.416], [8.666, 9.801, 10.336], [7.51, 6.721, 7.855], [4.508, 1.939, 7.989], [8.569, 0.456, 6.466], [9.64, 0.078, 13.103], [0.232, 9.559, 12.338], [5.689, 4.797, 7.382], [5.828, 3.433, 14.098], [2.621, 10.382, 6.072], [6.006, 6.187, 8.154], [9.541, 4.578, 6.476], [8.461, 1.982, 6.982], [3.873, 5.91, 15.242], [5.994, 6.001, 9.768], [9.948, 9.015, 11.013], [9.264, 9.726, 7.256], [9.071, 1.41, 12.28], [3.718, 3.832, 18.538], [1.624, 3.633, 7.082], [1.558, 10.404, 11.891], [0.598, 3.372, 11.66], [5.227, 0.574, 5.82], [6.975, 4.629, 11.994], [0.638, 4.596, 6.217], [3.211, 1.668, 13.008], [5.017, 7.252, 7.433], [10.406, 4.177, 16.332], [4.758, 7.03, 16.013], [9.304, 4.631, 8.11], [4.519, 5.859, 5.284], [5.155, 7.275, 5.807], [0.322, 10.137, 7.301], [9.311, 6.659, 14.859], [1.841, 2.502, 11.063], [6.736, 7.377, 5.423], [2.396, 4.886, 18.478], [4.384, 8.617, 5.385], [4.37, 9.854, 7.931], [6.66, 7.208, 12.112], [9.931, 3.687, 10.563], [7.233, 3.629, 13.258], [8.979, 3.137, 5.96], [4.218, 8.616, 15.961], [10.008, 3.449, 8.995], [7.533, 9.28, 13.801], [1.216, 6.489, 15.155], [3.703, 2.877, 22.196], [1.793, 6.614, 19.623], [8.946, 1.466, 21.711], [3.705, 1.504, 23.67], [1.956, 3.994, 21.894], [3.612, 0.084, 19.588], [0.204, 2.88, 22.191], [5.482, 9.504, 18.461], [5.553, 0.84, 19.605], [0.177, 2.6, 20.062], [5.452, 1.466, 21.71], [3.701, 6.764, 23.641], [7.315, 1.428, 15.522], [1.475, 2.38, 17.845], [0.257, 7.932, 20.01], [1.958, 9.251, 21.882], [5.621, 6.634, 19.464], [8.483, 4.084, 14.264], [7.204, 4.325, 23.715], [0.168, 5.393, 19.704], [3.7, 4.322, 23.716], [0.207, 8.134, 22.162], [5.452, 5.472, 23.28], [8.952, 3.992, 21.899], [4.45, 0.938, 15.553], [3.709, 9.56, 23.7], [8.956, 0.21, 23.288], [0.24, 9.127, 18.101], [5.451, 3.992, 21.904], [0.206, 4.325, 23.709], [7.206, 8.131, 22.166], [5.634, 2.464, 15.983], [0.203, 6.764, 23.634], [5.449, 6.719, 21.688], [3.52, 2.742, 19.764], [8.823, 6.494, 19.561], [5.461, 9.249, 21.885], [1.956, 6.724, 21.684], [0.289, 0.042, 19.666], [7.246, 2.482, 20.137], [7.201, 1.506, 23.672], [0.208, 9.562, 23.7], [0.205, 1.506, 23.661], [9.021, 1.154, 19.578], [3.708, 8.132, 22.164], [7.201, 6.765, 23.643], [7.094, 3.841, 18.661], [3.69, 7.677, 19.928], [6.968, 6.874, 17.954], [5.834, 2.07, 18.06], [8.948, 6.721, 21.685], [7.21, 9.561, 23.706], [7.169, 5.321, 20.067], [5.062, 4.657, 18.979], [2.012, 10.273, 17.637], [1.955, 5.472, 23.273], [1.977, 3.796, 14.894], [7.201, 2.878, 22.197], [9.077, 10.35, 17.854], [7.48, 9.022, 18.163], [8.953, 5.472, 23.275], [9.213, 7.773, 18.005], [7.228, 7.914, 20.091], [5.458, 0.21, 23.289], [1.959, 1.468, 21.709], [0.068, 3.844, 18.373], [8.956, 9.249, 21.883], [1.959, 0.21, 23.286], [7.372, 10.482, 19.73], [1.919, 1.215, 19.438], [3.586, 8.938, 18.053], [8.778, 5.025, 18.146], [10.428, 8.924, 15.896], [0.033, 4.865, 14.382], [5.598, 9.813, 14.887], [5.222, 9.323, 12.999], [1.038, 4.649, 12.524], [1.938, 1.504, 15.622], [8.894, 2.569, 18.103], [7.804, 6.027, 16.231], [1.825, 7.7, 17.94], [3.548, 4.096, 13.106], [10.084, 1.319, 15.518], [6.977, 4.05, 16.602], [7.126, 9.398, 16.281], [4.432, 6.911, 17.65], [8.816, 2.747, 15.96], [0.474, 8.377, 13.417], [6.238, 6.84, 15.439], [8.699, 10.24, 15.265], [2.399, 5.162, 16.232], [3.848, 3.465, 16.948]]}, "structure_after_r2SCAN": {"cell_angstrom": [10.5, 10.5, 29.0], "elements": "Si O Si Si Si O O Si O O Si O O O O O Si O Si O O O O Si O Si Si O O O O Si O O O Si Si Si O O O Si Si Si Si O Si O O O O O O Si O O Si O O O O O O O O O Si O O Si O O Hf Hf O O O O Hf O Hf O O O O O O O Hf O O O O Hf Hf O O O Hf Hf O O Hf Hf O O O Hf O O O O O O O Hf Hf O Hf O O O O O O O O Hf O Hf O Hf Hf O O Hf O Hf O Hf O Hf Hf O O Sc Sc O O La O Sc O La O O O O Sc O O Sc Sc O", "tags": "00010100000110000111010101100011010000111011011010101100001101001110101121222121112211121121222212212221221122112221221111221112121121122122111111111111111111111111", "positions_angstrom": [[4.517, 4.554, 6.275], [3.075, 4.313, 6.968], [4.161, 9.939, 6.292], [6.826, 8.57, 12.338], [8.043, 7.101, 6.358], [3.903, 0.669, 10.418], [4.951, 3.144, 5.618], [3.866, 0.668, 8.773], [1.1, 3.578, 8.635], [8.564, 9.489, 8.723], [5.426, 1.963, 6.635], [10.418, 2.279, 12.688], [7.854, 1.903, 12.608], [9.339, 2.092, 8.363], [1.422, 2.11, 6.528], [8.844, 5.83, 5.761], [1.598, 0.598, 7.108], [9.195, 0.734, 10.702], [2.696, 0.918, 11.536], [7.361, 9.368, 11.007], [9.036, 8.365, 6.419], [4.68, 5.565, 11.907], [6.899, 2.22, 7.201], [0.25, 7.328, 14.618], [2.257, 0.732, 8.586], [6.164, 5.736, 11.359], [8.761, 9.692, 10.3], [7.51, 6.721, 7.855], [4.508, 1.939, 7.989], [8.569, 0.456, 6.466], [9.838, -0.157, 12.994], [0.351, 9.288, 12.173], [5.689, 4.797, 7.382], [5.892, 3.1, 13.892], [2.621, 10.382, 6.072], [6.006, 6.187, 8.154], [9.541, 4.578, 6.476], [8.461, 1.982, 6.982], [3.985, 5.53, 14.926], [6.007, 5.9, 9.735], [10.007, 8.793, 10.878], [9.264, 9.726, 7.256], [9.256, 1.207, 12.247], [3.854, 3.376, 18.255], [1.624, 3.633, 7.082], [1.675, 10.127, 11.723], [0.693, 3.192, 11.568], [5.227, 0.574, 5.82], [7.031, 4.381, 11.846], [0.638, 4.596, 6.217], [3.174, 1.423, 12.98], [5.017, 7.252, 7.433], [10.518, 3.793, 16.088], [4.91, 6.612, 15.703], [9.304, 4.631, 8.11], [4.519, 5.859, 5.284], [5.155, 7.275, 5.807], [0.322, 10.137, 7.301], [9.451, 6.329, 14.602], [1.877, 2.268, 10.961], [6.736, 7.377, 5.423], [2.542, 4.429, 18.22], [4.384, 8.617, 5.385], [4.37, 9.854, 7.931], [6.985, 6.996, 11.955], [9.952, 3.556, 10.577], [7.305, 3.385, 13.104], [8.979, 3.137, 5.96], [4.38, 8.195, 15.704], [10.008, 3.449, 8.995], [7.698, 9.048, 13.629], [1.346, 6.16, 14.929], [3.864, 2.379, 21.891], [1.943, 6.155, 19.328], [9.107, 0.968, 21.406], [3.866, 1.007, 23.366], [2.117, 3.497, 21.589], [3.764, -0.386, 19.307], [0.365, 2.383, 21.887], [5.625, 9.002, 18.213], [5.703, 0.347, 19.32], [0.321, 2.124, 19.767], [5.612, 0.969, 21.405], [3.862, 6.267, 23.337], [7.423, 1.044, 15.314], [1.635, 1.948, 17.567], [0.427, 7.468, 19.716], [2.119, 8.754, 21.577], [5.762, 6.166, 19.152], [8.505, 3.882, 14.142], [7.364, 3.828, 23.41], [0.319, 4.935, 19.408], [3.861, 3.825, 23.412], [0.368, 7.637, 21.858], [5.612, 4.975, 22.975], [9.113, 3.494, 21.595], [4.562, 0.528, 15.345], [3.87, 9.063, 23.396], [9.117, -0.287, 22.983], [0.397, 8.67, 17.817], [5.612, 3.495, 21.6], [0.366, 3.827, 23.404], [7.367, 7.634, 21.862], [5.732, 2.065, 15.748], [0.364, 6.267, 23.329], [5.61, 6.222, 21.383], [3.657, 2.276, 19.466], [8.971, 6.016, 19.262], [5.622, 8.752, 21.58], [2.117, 6.227, 21.379], [0.428, -0.424, 19.375], [7.407, 1.996, 19.847], [7.362, 1.009, 23.367], [0.369, 9.065, 23.396], [0.366, 1.008, 23.357], [9.164, 0.682, 19.272], [3.868, 7.635, 21.859], [7.362, 6.267, 23.338], [7.231, 3.378, 18.402], [3.837, 7.195, 19.625], [7.098, 6.411, 17.644], [5.954, 1.607, 17.799], [9.108, 6.224, 21.38], [7.371, 9.064, 23.401], [7.305, 4.861, 19.778], [5.193, 4.196, 18.712], [2.159, 9.82, 17.381], [2.116, 4.975, 22.968], [2.095, 3.529, 14.698], [7.362, 2.381, 21.893], [9.22, 9.896, 17.549], [7.632, 8.546, 17.897], [9.114, 4.975, 22.97], [9.363, 7.314, 17.73], [7.382, 7.43, 19.795], [5.619, -0.287, 22.984], [2.12, 0.971, 21.404], [0.209, 3.381, 18.104], [9.117, 8.752, 21.578], [2.12, -0.287, 22.982], [7.53, 10.004, 19.446], [2.068, 0.74, 19.128], [3.734, 8.485, 17.757], [8.909, 4.552, 17.877], [10.583, 8.566, 15.655], [0.159, 4.544, 14.195], [5.744, 9.463, 14.703], [5.35, 8.98, 12.832], [1.199, 4.479, 12.359], [2.082, 1.183, 15.303], [9.028, 2.116, 17.818], [7.922, 5.572, 15.906], [1.971, 7.215, 17.625], [3.665, 3.957, 12.942], [10.193, 0.98, 15.337], [7.064, 3.63, 16.37], [7.24, 8.968, 16.057], [4.556, 6.419, 17.323], [8.917, 2.389, 15.72], [0.616, 8.057, 13.182], [6.376, 6.41, 15.103], [8.838, 9.9, 15.143], [2.535, 4.88, 16.038], [3.992, 3.06, 16.661]]}, "run_times": ["melt and quench of 2 cells with the learned potential PET-MAD, 64 runs (164 atoms): 1,986 to 5,424 s each on 4 vCPUs (AMD EPYC, Intel Xeon).", "r²SCAN relaxation, 128 runs (164 atoms): 110 to 802 s each on 16 vCPUs (AMD EPYC, Intel Xeon).", "HSE06 single point, 4 runs (164 atoms): 373 to 626 s each on 16 vCPUs (AMD EPYC, Intel Xeon)."]}